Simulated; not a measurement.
{"film": "amorphous In–Ga–Zn oxide (In:Ga:Zn = 2:1:2)", "defect": "two H in an oxygen vacancy", "series": "Pairs of H in oxygen vacancies in amorphous In–Ga–Zn oxide (In:Ga:Zn = 2:1:2), from site to site", "method": "Plane-wave PAW DFT in our DFT code, at the one k-point (¼, ¼, ¼) and at the film's own fixed lattice. r²SCAN found the structures, with the middle of a smooth cutoff at 330 eV in the searches and then at 540 eV. HSE06, DD-PBE0 and HISS are single points at those structures, at 510 eV. DD-PBE0 has 1/ε∞ = 0.265 of exact exchange, by the film's calculated ε∞, and HISS is a double range-separated hybrid. An even number of electrons was relaxed without spin, and then tested for a lower magnetic state in r²SCAN, but in the hybrids only at saddles with a narrow gap. \"HSE06, relaxed\" is no single point, but has each structure converged again in HSE06. At each charge DFT relaxed starting structures about the site, and for a full shell that stayed there a learned potential proposed more. The lowest form at the site was taken, which needn't be the lowest in the cell. Where hops were searched, it then settled, step by step, into any lower minimum that it reaches with its electrons kept, either over less than 0.2 eV or, if that minimum is no hop away, by a way no higher than its lowest hop. Values are for the settled form unless they say otherwise. At charge 0 only forms with both H on metals were searched, and others may lie lower. At +2, which was searched less widely, the pair is H₂, or one H on metal with a hydroxyl near it. A formation energy has the Fermi level at the conduction edge, counts O from ½O₂ and H from ½H₂ at rest, and has Kumagai and Oba's correction for a charge's images. A level (q/q′) is the Fermi level at which those charges tie. Levels are counted from the same method's conduction edge in the perfect cell, with its atoms at rest, so a negative one is in the gap and a positive one in the band. That edge is at Γ, from a 2×2×2 mesh. Electrons that spread over more than a quarter of the atoms are the band's, and give no value. Atoms' shares and charges, lengths and harmonic wavenumbers are r²SCAN's. A free energy adds the ideal gas and three modes for each atom that comes or goes, and no other change in the film's vibrations or edges. To see whether the glass itself had relaxed, each full shell's form was undone, with any missing O put back in the best of up to 25 holes. A form one hop away wasn't, and may include such a gain. It's the end of one of the lowest few hops, and others may end lower. In, Ga and Zn count as bonded to O within 2.65, 2.35 and 2.5 Å, and to H within 2.45, 2.2 and 2.25. A bond to O is broken or made if it passes that by 0.15 Å on both sides. Coordinates are in Å from the O, the vacant site, the H or the middle of two H.", "film's_making": "The film is modelled by 7 cubic, periodic and stoichiometric cells of 161 atoms, with no surface and no hydrogen of their own. A learned potential cooled each from a melt, at 10 K/ps from 1,900 to 700 K, at no pressure. 1 more of this film's cells was dropped for beginning to crystallise. r²SCAN relaxed the cells to zero pressure, though a cube keeps a shear stress of about 1 GPa, and aged them: it put a vacancy (neutral, and +2) or a proton at each O, or a hydride beside each metal atom, relaxed, undid that and relaxed again, and kept any form that was over 0.04 eV lower with no O–O or metal–metal bond. A wider search can still find lower ones. A sputtered or ALD film isn't made so, and its structure may differ.", "known_errors": "At 34 sites r²SCAN's search was repeated with twice the effort and another seed. Of their 60 forms, 49 kept their energy within 0.05 eV. Seven came out lower, by up to 0.4 eV (about 30% of r²SCAN's gap), and four higher, by up to 0.75. Forms in five compositions were relaxed again in cells eight times as large, in r²SCAN at the lower cutoff and with no new search. Some bare vacancies then gave their electrons to the band, and fell by 0.4 to 1.5 eV (30% of r²SCAN's gap or more), so the small cell can hold forms that a film wouldn't. They were all three neutral ones whose filled level lay within 0.3 eV of the conduction edge, three of 13 from there to 0.7, and seven of nine at +1 within 0.6, but none of 13 deeper forms. With electrons kept at the defect, 39 levels moved by 0.05 eV (root mean square; 4% of that gap), and 81 formation energies by 0.06, but 20 others, in which more than five atoms move over 0.5 Å, by 0.18 (15%). At the same structures, 16 r²SCAN levels differed in VASP by 0.04 eV, and 40 formation energies by 0.07 (root mean squares; 3 and 5% of the gap). From each method's conduction edge, 29 levels lay on average 0.57 eV higher in r²SCAN than in the RPA with G₀W₀'s edge, and 0.40 higher in HSE06 (19 and 14% of G₀W₀'s gap). DD-PBE0's and HISS's differed from the RPA's by 2 and 5% of it (root mean squares), though their gaps are 17% wider.", "lab_check": "We found no measured thermodynamic level or formation energy of this defect in an amorphous film, so those and their trends with composition are unchecked. HSE06's gap of amorphous InGaZnO₄ is 21% under measured ones, and DD-PBE0's and HISS's are 8 to 9% over.", "cell": {"atoms": "In28 Ga14 Zn28 O91", "side_Å": 12.62, "film's_density_g/cm³": 6.03}, "site": "cell 3, site 116 (In3Ga), an O that was chosen at random, apart from its cell's others", "that_O_in_the_perfect_film": {"its_metals_(and_how_many_O_each_has)": "Ga at 1.82 Å (4 O), In at 2.17 Å (5 O), In at 2.27 Å (5 O), In at 2.31 Å (6 O)", "Bader_charge_e": -1.29, "electron's_potential_energy_over_the_mean_at_O_eV": -0.49, "atoms_within_3.5_Å_xyz": "O 0.00 0.00 0.00; Ga -1.13 0.16 -1.42; In 1.08 1.88 0.04; In 1.39 -1.77 0.26; In -0.82 -0.03 2.16; O 1.23 0.67 2.24; O 0.01 -2.04 1.83; O 2.23 1.15 -1.59; O -0.61 2.90 -0.60; O 1.48 -2.08 -1.74; O -2.89 0.58 -0.95; O -1.44 -1.40 -2.39; O -0.50 1.24 -2.84; O -2.21 1.59 1.59; O -2.67 -1.12 1.75"}, "cell's_gap_eV": {"r²SCAN": 1.2, "HSE06": 2.32, "DD-PBE0": 3.15, "HISS": 3.23, "HSE06, relaxed": 2.36}, "calculated_static_permittivity_in_the_correction": 13.2, "charges": [{"charge": "+2", "starting_structures": "31, of which 2 went to another place or bonding", "hydrogen_is": "one H on metal and a hydroxyl", "hydrogen": [{"nearest_O_Å": 2.505, "its_metals": "Ga at 1.57 Å (3 O), In at 2.38 Å (5 O)", "other_H_Å": 3.676, "Bader_charge_e": -0.45}, {"nearest_O_Å": 0.99, "next_O_Å": 1.74, "between_those_O_Å": 2.68, "nearest_O's_metals": "Zn at 2.03 Å (5 O), In at 2.10 Å (5 O), Zn at 2.32 Å (6 O)", "other_H_Å": 3.676, "Bader_charge_e": 0.61}], "from_the_chosen_site_Å": 2.02, "film's_change": {"furthest_move": "O by 0.42 Å", "bonds_broken": "1 Zn–O"}, "atoms_within_3.5_Å_xyz": "H 1.54 1.00 -0.11; H -1.54 -1.00 0.12; O -0.98 -0.20 1.55; Ga 0.61 1.23 -1.36; O -1.18 1.61 -0.93; O 0.30 -0.35 -2.34; Ga -1.74 1.41 0.96; In 0.87 0.95 2.17; O -2.19 -1.38 -0.53; O 1.79 -1.01 1.77; Zn 0.47 -2.49 1.27; Zn -2.06 0.23 -2.20; O -0.46 2.55 1.61; O 0.61 -2.94 -0.66; In 3.29 -0.95 0.31", "H's_wavenumbers_cm⁻¹": [3197, 1858, 1100, 926, 691, 649], "formation_energy_eV": {"r²SCAN": 2.38, "HSE06": 2.49, "DD-PBE0": 3.22, "HISS": 3.45, "HSE06, relaxed": 2.55}, "of_which_the_images'_correction_in_r²SCAN_eV": 0.41, "to_add_for_a_free_energy_eV": {"for its O, against 0.2 bar of O₂": {"100 °C": -0.4}, "for its H, against 0.05 bar of H₂": {"100 °C": 0.75}, "note": "Those two gases can't be in equilibrium together. In H₂, water sets a far lower potential for O, which wasn't calculated."}}, {"charge": "+1", "starting_structures": "2, of which 1 trapped their charge elsewhere in the film and 1 gave electrons to the conduction band", "no_form": "r²SCAN found none here, and the hybrids weren't tried."}, {"charge": "0", "starting_structures": "39", "hydrogen_is": "two H on metals", "hydrogen": [{"nearest_O_Å": 2.466, "its_metals": "In at 1.87 Å (4 O), In at 1.88 Å (5 O)", "other_H_Å": 2.079, "Bader_charge_e": -0.45}, {"nearest_O_Å": 2.702, "its_metals": "Ga at 1.53 Å (3 O)", "other_H_Å": 2.079, "Bader_charge_e": -0.41}], "from_the_chosen_site_Å": 0.52, "film's_change": {"furthest_move": "O by 1.13 Å", "move_over_0.5_Å": "2 O", "bonds_made": "1 In–O and 2 Zn–O"}, "atoms_within_3.5_Å_xyz": "H 0.33 0.64 0.75; H -0.33 -0.64 -0.75; In -0.82 -0.29 1.91; In 0.93 1.97 -0.42; Ga -1.23 -0.24 -1.93; O -0.03 -2.30 1.36; In 1.42 -2.39 -0.14; O 1.99 0.80 -1.88; O -2.34 1.14 1.17; O -0.90 2.59 -1.11; O 1.27 0.01 2.94; O -2.99 0.17 -1.41; O -2.65 -1.63 1.27; O 1.29 -2.38 -2.13; Ga -3.42 -0.14 0.44; O 3.14 -1.38 0.45", "H's_wavenumbers_cm⁻¹": [2020, 1608, 842, 662, 606, 516], "formation_energy_eV": {"r²SCAN": 4.31, "HSE06": 4.12, "DD-PBE0": 4.13, "HISS": 4.34, "HSE06, relaxed": 4.09}, "to_add_for_a_free_energy_eV": {"for its O, against 0.2 bar of O₂": {"100 °C": -0.4}, "for its H, against 0.05 bar of H₂": {"100 °C": 0.61}, "note": "Those two gases can't be in equilibrium together. In H₂, water sets a far lower potential for O, which wasn't calculated."}}], "level_(+2/0)_from_the_conduction_edge_eV": {"r²SCAN": 0.97, "HSE06": 0.81, "DD-PBE0": 0.45, "HISS": 0.44, "HSE06, relaxed": 0.77}, "stable_charge_at_the_conduction_edge,_before_any_hop": {"r²SCAN": "+2", "HSE06": "+2", "DD-PBE0": "+2", "HISS": "+2", "HSE06, relaxed": "+2"}, "those_methods_agree_on_it": true, "formation_energy_of_this_site's_vacancy_with_no_H,_before_any_settling_elsewhere,_by_charge_eV": {"+2": {"r²SCAN": 3.63, "HSE06": 3.75, "DD-PBE0": 4.5, "HISS": 4.83, "HSE06, relaxed": 3.8}, "0": {"r²SCAN": 3.95, "HSE06": 3.73, "DD-PBE0": 3.78, "HISS": 4.23, "HSE06, relaxed": 3.73}}, "energy_of_filling_it_from_H₂,_for_each_H,_with_electrons_at_the_conduction_edge_eV": {"from charge 0 to 0": {"r²SCAN": 0.18, "HSE06": 0.19, "DD-PBE0": 0.17, "HISS": 0.05, "HSE06, relaxed": 0.18}, "from charge +2 to 0": {"r²SCAN": 0.34, "HSE06": 0.19, "DD-PBE0": -0.19, "HISS": -0.24, "HSE06, relaxed": 0.15}}, "note_on_the_runs": "A run of rough relaxations has up to four, with the time of all and the steps of the longest.", "run_times": ["rough r²SCAN relaxations of a search, in our DFT code, 23 runs (161 to 162 atoms): 42 to 572 s each on 8 vCPUs (AMD EPYC, Intel Xeon).", "relaxations with a learned potential, and not DFT, 2 runs (162 atoms): 6 s each on one shared H100.", "r²SCAN relaxation and single point, in our DFT code, 4 runs (161 to 162 atoms): 216 to 260 s each on 8 vCPUs (AMD EPYC).", "single points in HSE06, DD-PBE0, HISS, with the search for lower states, in our DFT code, 3 runs (161 to 162 atoms): 40 to 58 s each on one H200.", "HSE06 relaxation and single point, in our DFT code, 3 runs (161 to 162 atoms): 19 to 24 s each on one H200.", "r²SCAN force constants by finite differences, in our DFT code, 3 runs (161 to 162 atoms): 203 to 843 s each on 8 vCPUs (AMD EPYC).", "the molecule O₂ in each method, in our DFT code (2 atoms): 48 s on one H200.", "the molecule H₂ in each method, in our DFT code (2 atoms): 104 s on one H200.", "single points in r²SCAN, HSE06, DD-PBE0, HISS, with the search for lower states, in our DFT code (161 atoms): 119 s on one H200.", "single points in HSE06, with the search for lower states, in our DFT code (161 atoms): 34 s on one H200."]}